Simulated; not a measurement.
{"formula": "Ba2HoTaO6", "space_group": "Fm-3m", "property": "Bader charges", "method": {"name": "r²SCAN, with Bader's analysis of the density", "program": "our DFT code", "known_error": "In our tests on ten compounds of lanthanides with 4f in the core, our DFT code's charge on the lanthanide was 0.03 to 0.08 e higher than VASP's, and no other element's differed by more."}, "notes": ["A Bader charge is not an oxidation state: in a salt it's usually smaller, and in an alloy it also counts how the atoms share the space.", "Our own script averages the atoms' charges, and gives any maximum of the density on a bond between two like atoms of a non-metal or metalloid to those atoms.", "The values leave out spin–orbit coupling.", "The remaining notes are on the crystal's structure and ground state.", "Ho is calculated as trivalent, with its 4f electrons held in the core, so their moment and levels are left out. Its PAW file is pslibrary's, regenerated with an added f projector that was set by agreement with VASP.", "The gap in r²SCAN is usually too narrow, but the 4f levels that are left out, above all Pr's and Tb's, can really lie inside a wide gap, and make the real one narrower still.", "With spin–orbit coupling a gap in r²SCAN is usually too narrow, so it needn't be nearer the real one than the gap without.", "The ground state's values with spin–orbit coupling are our DFT code's without it, plus the changes that VASP finds in r²SCAN, since our DFT code can't add it with our PAW files that hold 4f electrons in the core."], "caution": "The crystal's structure or ground state is in some doubt; see the notes after the results.", "values": {"mean_charges_e": {"Ba": 1.59, "Ho": 2.17, "Ta": 3.0, "O": -1.39}, "mean_basin_volumes_Å3": {"Ba": 22.9, "Ho": 12.4, "Ta": 8.8, "O": 13.9}}, "structure": {"cell": {"a": 8.438}, "sites": [["Ba", "8c", 0.25, 0.25, 0.25], ["Ho", "4a", 0, 0, 0], ["Ta", "4b", 0.5, 0.5, 0.5], ["O", "24e", 0.2637, 0, 0]], "relaxed_in": "r²SCAN", "starting_structure": "a calculated one from the Materials Project"}, "ground_state": {"method": "r²SCAN", "program": "our DFT code", "energy_above_hull_meV_per_atom": 0, "magnetic_order_without_4f_moments": "none"}, "notes_on_the_results": {"notes": ["The remaining notes are on the crystal's structure and ground state.", "The ground state's band edges weren't searched for again with spin–orbit coupling, so its gap with that may be too wide."]}, "run_times": {"this_property": ["Our DFT code, r²SCAN single point with Bader charges (10 atoms, 7×7×7 k-mesh): 13 s on 4 vCPUs (AMD EPYC)."]}}